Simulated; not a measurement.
{"formula": "CaFeSi", "space_group": "Cmme", "property": "magnetic ground state among collinear orders", "method": {"name": "r²SCAN+rVV10", "program": "dft", "known_error": "On metals of V to Ni other than oxides and halides in our tests, it told rightly whether a magnet has a net moment or is an antiferromagnet in 82 of 96, made strong magnets' net moments 14% too large on average, and gave moments to 13 of 22 that have no magnetic order. Its competing phases and elements may have used any of our builds. Put on one zero, their energies agreed within 0.13 meV per atom in nine of ten, but about one magnetic run in fifty ended in another state."}, "notes": ["The moments are spins alone, and a site's is that within a sphere whose radius is about 0.4 of its atom's shortest bond.", "r²SCAN puts the magnetic metals Cr, Fe and Co too low in energy beside many of their compounds, so one that has been made can seem unstable, most of all where that element is among its competing phases.", "Plain r²SCAN's moments in the antiferromagnetic metals that we tested were about right where the measured ones are large, but 1 to 2 μB too high where those are about 2 μB or less. Plain r²SCAN also gives moments, small or large, to many metals that have no magnetic order."], "structure": {"cell": {"a": 5.748, "b": 5.903, "c": 6.715}, "sites": [["Ca", "4g", 0, 0.25, 0.3283], ["Fe", "4a", 0.25, 0, 0], ["Si", "4g", 0, 0.25, 0.8118]], "relaxed_in": "r²SCAN+rVV10", "starting_structure": "a calculated one from the Alexandria database"}, "values": {"magnetic_order": "antiferromagnetic", "kind_of_order_is_decided_in_this_method": true, "net_moment_μB_per_formula_unit": 0.0, "site_moments_μB": {"Fe": [2.53, -2.53]}, "list_of_orders": [{"order": "the ground state's order (spins opposed in none of the Fe–Fe pairs at 2.87 Å, all at 2.95 Å and all at 6.72 Å)", "energy_meV_per_magnetic_atom": -274}, {"order": "spins opposed in none of the Fe–Fe pairs at 2.87 Å, all at 2.95 Å and none at 6.72 Å", "energy_meV_per_magnetic_atom": -270}, {"order": "spins opposed in all of the Fe–Fe pairs at 2.87 Å, none at 2.95 Å and all at 6.72 Å", "energy_meV_per_magnetic_atom": -243}, {"order": "spins opposed in all of the Fe–Fe pairs at 2.87 Å, none at 2.95 Å and none at 6.72 Å", "energy_meV_per_magnetic_atom": -239}, {"order": "parallel spins", "energy_meV_per_magnetic_atom": 0}]}, "ground_state": {"method": "r²SCAN+rVV10", "program": "dft", "energy_above_hull_meV_per_atom": 62}, "notes_on_the_results": {"notes": ["By their coarse meshes of k-points, the list's energies can be several meV off. The list's structure is the one to which the ground state's order relaxed, which favours that order. Once they have relaxed too, others can lie far closer to it.", "The crystal's relaxation began in space group Cmcm with 6 atoms in the primitive cell, and didn't keep that symmetry.", "Spins are parallel out to 2.87 Å, and opposed in all of the Fe–Fe pairs at 2.95 Å and in all at 4.12 Å.", "This is the lowest state found from 34 collinear starts. The list's distances and energies, per Fe, are from rougher runs with fewer k-points, on one structure close to the final one. With the two compared states relaxed and with the full k-points, this state lies 144 meV per Fe below parallel spins. The list leaves out further states."]}}